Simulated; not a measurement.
{"material": "amorphous AlLaO₃ on Si", "family": "amorphous insulators on silicon, germanium and other cubic channels", "design": {"channel": "Si", "host": "Al", "guest": "La", "share": 0.5, "nitrogen": 0}, "what": "one periodic stack of amorphous AlLaO₃ and Si(001), with two interfaces", "formula": "Al23La23O85Si88", "method": "A stack is periodic, with two abrupt interfaces on Si(001), and has no native oxide, interlayer, hydrogen or fixed charge. The insulator has just enough extra anions to take the electrons of the faces' cut bonds. The insulator was melted and quenched between the faces by the learned potential PET-MAD, with every mass set to 25 u, under restraints that keep the channel whole, its back bonds free of anions, the anions apart and the film unpolarised. Then r²SCAN relaxed it for up to about eight steps at one k-point, with the channel's inner planes held, and lined up the two sides by the potentials at their atoms. The insulator's edges are medians over 6 cells of the glass alone, which PET-MAD quenched and r²SCAN relaxed. They are from PBE0 with 1/ε∞ of exact exchange, in one snapshot of PET-MAD's zero-point and 300 K vibrations. The channel's edges are HSE06's at r²SCAN's lattice, with the valence edge raised as spin–orbit coupling raises r²SCAN's. The code is our DFT code, but for the channel's lattice and spin–orbit shift and the glass's ε∞, which are VASP's.", "check_against_measurements": {"summary": "This method failed its check, against internal photoemission from one group on 12 channels and photoemission from seven groups on silicon. Between channels, a change in the insulator's conduction edge over the channel's valence edge was 0.68 eV off (root mean square), where 0.5 was allowed and predicting no change gives 0.70. A change of insulator was 0.69 eV off for electrons, against 0.64, and 0.87 for holes, against 0.92. Without silica, both were about twice as far off as predicting no change. Against internal photoemission, the conduction edges of insulators other than silica lay 0.5 eV too low on silicon, on average, and 0.5 eV too high on germanium. Barriers for holes were 0.7 eV too high on average, and Al₂O₃'s and HfO₂'s on silicon 0.9 to 2.3 eV too high. Nine of the alloy channels weren't compared, SiGe among them. The channel's gap, which the barrier for electrons subtracts, is unchecked, as are the density, the permittivity and the bonds.", "properties": {}}, "caveats": ["The potential feels no long-range field, and it sets where the ions near the interface end up, and so the interface's dipole. Melting eight pairs again in r²SCAN moved their mean barriers by up to 0.7 eV, and the standard errors leave that out.", "A stack has a gap if r²SCAN gives it over 0.3 eV at its one k-point. The others are averaged in, and the mean is unsound if they are the majority.", "By our own rule, a cell is partly crystallised if its cations' strongest Bragg peak is over half a perfect crystal's. Glassy ones have 0.15 to 0.4 of it, and some lie between.", "The hybrid's gaps of these glasses can miss those of real films by about 2 eV either way. Silica's is 9.9 eV against a measured 8.9 (Afanas'ev and Stesmans, 2000)."], "against_photoemission": "In this design's mean, the insulator's conduction edge over the channel's valence edge is 0.14 eV above one group's measured value, and the barrier for holes is 0.30 eV above what follows from that group's gap of the insulator.", "this_stack": {"electron_barrier_ev": 2.234, "hole_barrier_ev": 2.79, "r2scan_gap_at_one_k_point_ev": 1.256}, "mean_of_all_stacks": {"electron_barrier_ev": 2.124, "hole_barrier_ev": 2.901, "percent_with_a_gap": 100.0}, "partly_crystallised": false, "strongest_bragg_peak_of_the_cations": 0.164, "mean_atom_of_the_channel_faces": {"bonds_to_insulator_anions": 2.0, "bonds_to_insulator_cations": 0.0, "bonds_along_the_face": 0.0, "share_with_under_four_bonds": 0.0}, "largest_force_left_ev_angstrom": 0.089, "quench_ps": 13.8, "structure_from_learned_potential": {"lattice_angstrom": [[10.88, 0.0, 0.0], [0.0, 10.88, 0.0], [0.0, 0.0, 31.119]], "sites_fractional": [["Si", 0.974, 0.9828, 0.4358], ["Si", 0.2681, 0.2732, 0.4374], ["Si", 0.9845, 0.4812, 0.4323], ["Si", 0.2771, 0.7734, 0.4363], ["Si", 0.4832, 0.9961, 0.438], ["Si", 0.7871, 0.2594, 0.4325], ["Si", 0.4859, 0.4713, 0.439], ["Si", 0.7653, 0.7737, 0.4397], ["Si", 0.1307, 0.3775, 0.3912], ["Si", 0.3695, 0.1266, 0.3942], ["Si", 0.1244, 0.8744, 0.3957], ["Si", 0.384, 0.625, 0.3952], ["Si", 0.6297, 0.3687, 0.3956], ["Si", 0.8835, 0.1215, 0.3876], ["Si", 0.623, 0.8792, 0.3953], ["Si", 0.87, 0.6286, 0.3952], ["Si", 0.0067, 0.2524, 0.3475], ["Si", 0.2473, 0.9997, 0.3504], ["Si", 0.0008, 0.748, 0.3508], ["Si", 0.254, 0.5056, 0.3496], ["Si", 0.5008, 0.2479, 0.3507], ["Si", 0.7472, 0.9992, 0.3489], ["Si", 0.5038, 0.7516, 0.3503], ["Si", 0.7481, 0.5005, 0.3509], ["Si", 0.125, 0.125, 0.3059], ["Si", 0.375, 0.375, 0.3059], ["Si", 0.125, 0.625, 0.3059], ["Si", 0.375, 0.875, 0.3059], ["Si", 0.625, 0.125, 0.3059], ["Si", 0.875, 0.375, 0.3059], ["Si", 0.625, 0.625, 0.3059], ["Si", 0.875, 0.875, 0.3059], ["Si", 0.0, 0.0, 0.2622], ["Si", 0.25, 0.25, 0.2622], ["Si", 0.0, 0.5, 0.2622], ["Si", 0.25, 0.75, 0.2622], ["Si", 0.5, 0.0, 0.2622], ["Si", 0.75, 0.25, 0.2622], ["Si", 0.5, 0.5, 0.2622], ["Si", 0.75, 0.75, 0.2622], ["Si", 0.125, 0.375, 0.2185], ["Si", 0.375, 0.125, 0.2185], ["Si", 0.125, 0.875, 0.2185], ["Si", 0.375, 0.625, 0.2185], ["Si", 0.625, 0.375, 0.2185], ["Si", 0.875, 0.125, 0.2185], ["Si", 0.625, 0.875, 0.2185], ["Si", 0.875, 0.625, 0.2185], ["Si", 0.0, 0.25, 0.1748], ["Si", 0.25, 0.0, 0.1748], ["Si", 0.0, 0.75, 0.1748], ["Si", 0.25, 0.5, 0.1748], ["Si", 0.5, 0.25, 0.1748], ["Si", 0.75, 0.0, 0.1748], ["Si", 0.5, 0.75, 0.1748], ["Si", 0.75, 0.5, 0.1748], ["Si", 0.125, 0.125, 0.1311], ["Si", 0.375, 0.375, 0.1311], ["Si", 0.125, 0.625, 0.1311], ["Si", 0.375, 0.875, 0.1311], ["Si", 0.625, 0.125, 0.1311], ["Si", 0.875, 0.375, 0.1311], ["Si", 0.625, 0.625, 0.1311], ["Si", 0.875, 0.875, 0.1311], ["Si", 0.0004, 0.9998, 0.0863], ["Si", 0.2509, 0.2495, 0.0858], ["Si", 0.998, 0.5029, 0.0872], ["Si", 0.2527, 0.7471, 0.0887], ["Si", 0.4972, 0.0015, 0.0882], ["Si", 0.7534, 0.2456, 0.0877], ["Si", 0.4998, 0.4999, 0.0863], ["Si", 0.749, 0.7502, 0.0857], ["Si", 0.1235, 0.3782, 0.0439], ["Si", 0.3771, 0.1227, 0.042], ["Si", 0.133, 0.8739, 0.0456], ["Si", 0.3726, 0.625, 0.0426], ["Si", 0.6249, 0.3669, 0.0454], ["Si", 0.8736, 0.1209, 0.0408], ["Si", 0.6134, 0.8727, 0.0441], ["Si", 0.8763, 0.6271, 0.0408], ["Si", 0.9795, 0.2776, 0.0004], ["Si", 0.2664, 0.9818, 0.9991], ["Si", 0.0331, 0.7354, 0.0005], ["Si", 0.2316, 0.5167, 0.9991], ["Si", 0.5254, 0.225, 0.9991], ["Si", 0.7191, 0.009, 0.0003], ["Si", 0.4695, 0.7718, 0.9978], ["Si", 0.7625, 0.4731, 0.0024], ["O", 0.702, 0.4185, 0.8662], ["O", 0.7705, 0.9348, 0.9594], ["Al", 0.716, 0.9036, 0.8669], ["O", 0.9363, 0.5822, 0.9052], ["Al", 0.262, 0.6017, 0.5962], ["Al", 0.3205, 0.8264, 0.6624], ["O", 0.1327, 0.6135, 0.8216], ["O", 0.9917, 0.8006, 0.9563], ["O", 0.0771, 0.134, 0.6575], ["O", 0.6097, 0.2549, 0.7253], ["Al", 0.2637, 0.2668, 0.7338], ["La", 0.7909, 0.7072, 0.9348], ["O", 0.8624, 0.1021, 0.6068], ["Al", 0.4771, 0.84, 0.7571], ["La", 0.914, 0.3735, 0.8977], ["O", 0.5886, 0.7267, 0.7539], ["Al", 0.3489, 0.3411, 0.6358], ["La", 0.3089, 0.4597, 0.8212], ["O", 0.1302, 0.385, 0.874], ["Al", 0.8615, 0.9706, 0.7255], ["O", 0.3689, 0.8021, 0.7176], ["La", 0.5024, 0.3799, 0.5524], ["La", 0.4921, 0.7245, 0.5038], ["O", 0.3184, 0.5828, 0.7611], ["La", 0.8213, 0.2718, 0.7157], ["La", 0.3493, 0.0684, 0.7999], ["O", 0.1441, 0.3444, 0.7583], ["O", 0.7169, 0.9694, 0.5364], ["O", 0.5658, 0.7855, 0.5679], ["Al", 0.0288, 0.0819, 0.6081], ["Al", 0.5246, 0.66, 0.6016], ["O", 0.6653, 0.7559, 0.8807], ["O", 0.5322, 0.9928, 0.7474], ["O", 0.2455, 0.4624, 0.6264], ["O", 0.9652, 0.6769, 0.6269], ["O", 0.8887, 0.3677, 0.4467], ["O", 0.2486, 0.1041, 0.7305], ["La", 0.8517, 0.6683, 0.6944], ["Al", 0.6501, 0.0386, 0.7841], ["O", 0.0045, 0.0373, 0.7386], ["O", 0.3506, 0.2945, 0.6879], ["O", 0.2813, 0.465, 0.9536], ["Al", 0.7235, 0.756, 0.784], ["O", 0.7426, 0.8665, 0.6147], ["La", 0.1579, 0.9426, 0.5308], ["O", 0.7343, 0.3159, 0.6367], ["O", 0.349, 0.9699, 0.552], ["O", 0.8233, 0.3672, 0.7838], ["O", 0.3766, 0.6105, 0.8756], ["O", 0.1943, 0.0464, 0.9606], ["O", 0.5788, 0.1653, 0.8097], ["O", 0.7827, 0.612, 0.7973], ["O", 0.6977, 0.5179, 0.9585], ["O", 0.711, 0.728, 0.4858], ["O", 0.3812, 0.3679, 0.4504], ["La", 0.0204, 0.4564, 0.6249], ["La", 0.4953, 0.4951, 0.9197], ["Al", 0.6735, 0.1063, 0.5112], ["O", 0.1484, 0.5641, 0.5581], ["La", 0.1428, 0.6302, 0.8973], ["O", 0.7534, 0.05, 0.6867], ["La", 0.4745, 0.576, 0.7161], ["O", 0.6814, 0.8971, 0.8109], ["Al", 0.7153, 0.4677, 0.8119], ["O", 0.8701, 0.3759, 0.985], ["O", 0.6307, 0.1232, 0.9829], ["O", 0.1545, 0.9613, 0.8144], ["O", 0.7947, 0.0794, 0.7669], ["O", 0.3652, 0.9781, 0.6451], ["O", 0.556, 0.053, 0.6046], ["Al", 0.063, 0.8128, 0.6413], ["O", 0.3836, 0.8797, 0.4538], ["O", 0.0186, 0.7605, 0.5195], ["La", 0.8441, 0.769, 0.5553], ["O", 0.4954, 0.4099, 0.6277], ["O", 0.2192, 0.8284, 0.8916], ["O", 0.5965, 0.9981, 0.8839], ["O", 0.4795, 0.2805, 0.9538], ["Al", 0.3919, 0.0571, 0.5958], ["O", 0.415, 0.3373, 0.8742], ["La", 0.963, 0.0243, 0.9363], ["O", 0.528, 0.5156, 0.4871], ["La", 0.4426, 0.8261, 0.8856], ["O", 0.0872, 0.0894, 0.882], ["O", 0.5177, 0.7129, 0.9534], ["O", 0.8331, 0.1785, 0.8838], ["La", 0.5212, 0.1096, 0.6815], ["O", 0.1624, 0.8843, 0.6822], ["O", 0.2077, 0.2336, 0.4818], ["Al", 0.5434, 0.2933, 0.7748], ["O", 0.3815, 0.2783, 0.774], ["O", 0.3696, 0.2229, 0.5966], ["O", 0.0313, 0.2422, 0.9532], ["O", 0.9348, 0.4475, 0.6898], ["O", 0.8212, 0.8268, 0.7466], ["O", 0.5449, 0.0649, 0.4788], ["La", 0.6124, 0.2036, 0.8874], ["O", 0.868, 0.8816, 0.4485], ["Al", 0.8211, 0.9789, 0.6425], ["La", 0.0146, 0.2541, 0.5104], ["La", 0.0054, 0.4946, 0.775], ["O", 0.9249, 0.89, 0.6728], ["O", 0.4057, 0.5985, 0.5666], ["O", 0.7772, 0.1829, 0.4772], ["La", 0.2476, 0.2453, 0.9156], ["O", 0.5678, 0.4472, 0.7872], ["O", 0.8749, 0.9264, 0.8713], ["O", 0.3706, 0.8802, 0.9816], ["O", 0.6666, 0.2322, 0.5503], ["Al", 0.65, 0.4525, 0.6384], ["O", 0.0239, 0.0455, 0.4792], ["O", 0.4477, 0.7031, 0.6475], ["O", 0.1306, 0.6255, 0.9847], ["O", 0.0469, 0.5195, 0.4778], ["O", 0.0973, 0.1326, 0.5613], ["O", 0.0341, 0.9183, 0.597], ["Al", 0.1933, 0.9719, 0.8704], ["O", 0.2437, 0.7116, 0.4838], ["O", 0.2163, 0.7378, 0.6243], ["O", 0.6495, 0.5541, 0.5923], ["O", 0.914, 0.3335, 0.5727], ["O", 0.3324, 0.0557, 0.8734], ["O", 0.398, 0.8554, 0.8056], ["Al", 0.7888, 0.2434, 0.5905], ["La", 0.9583, 0.0703, 0.8208], ["Al", 0.6283, 0.9298, 0.5817], ["O", 0.6741, 0.5356, 0.6844], ["Al", 0.1254, 0.0383, 0.7006], ["O", 0.0324, 0.663, 0.7331], ["La", 0.1903, 0.7613, 0.7696], ["Al", 0.1129, 0.6337, 0.51]]}, "structure_after_r2scan": {"lattice_angstrom": [[10.88, 0.0, 0.0], [0.0, 10.88, 0.0], [0.0, 0.0, 31.119]], "sites_fractional": [["Si", 0.9707, 0.9856, 0.4361], ["Si", 0.2667, 0.2719, 0.4376], ["Si", 0.9826, 0.4843, 0.4318], ["Si", 0.2768, 0.7759, 0.4353], ["Si", 0.482, 0.998, 0.4366], ["Si", 0.7849, 0.2634, 0.4324], ["Si", 0.4818, 0.472, 0.4389], ["Si", 0.7642, 0.7762, 0.439], ["Si", 0.1286, 0.3778, 0.3917], ["Si", 0.3684, 0.1289, 0.3932], ["Si", 0.1222, 0.8775, 0.3959], ["Si", 0.3828, 0.6263, 0.3947], ["Si", 0.6268, 0.3711, 0.3958], ["Si", 0.8808, 0.124, 0.3878], ["Si", 0.6222, 0.8807, 0.3948], ["Si", 0.8685, 0.6311, 0.3948], ["Si", 0.0065, 0.2524, 0.3475], ["Si", 0.2471, 0.0, 0.35], ["Si", 0.0008, 0.7491, 0.3506], ["Si", 0.2531, 0.5044, 0.3496], ["Si", 0.5011, 0.2489, 0.3502], ["Si", 0.7476, 0.9996, 0.3486], ["Si", 0.5039, 0.7517, 0.3498], ["Si", 0.7478, 0.5007, 0.3507], ["Si", 0.125, 0.125, 0.3059], ["Si", 0.375, 0.375, 0.3059], ["Si", 0.125, 0.625, 0.3059], ["Si", 0.375, 0.875, 0.3059], ["Si", 0.625, 0.125, 0.3059], ["Si", 0.875, 0.375, 0.3059], ["Si", 0.625, 0.625, 0.3059], ["Si", 0.875, 0.875, 0.3059], ["Si", 0.0, 0.0, 0.2622], ["Si", 0.25, 0.25, 0.2622], ["Si", 0.0, 0.5, 0.2622], ["Si", 0.25, 0.75, 0.2622], ["Si", 0.5, 0.0, 0.2622], ["Si", 0.75, 0.25, 0.2622], ["Si", 0.5, 0.5, 0.2622], ["Si", 0.75, 0.75, 0.2622], ["Si", 0.125, 0.375, 0.2185], ["Si", 0.375, 0.125, 0.2185], ["Si", 0.125, 0.875, 0.2185], ["Si", 0.375, 0.625, 0.2185], ["Si", 0.625, 0.375, 0.2185], ["Si", 0.875, 0.125, 0.2185], ["Si", 0.625, 0.875, 0.2185], ["Si", 0.875, 0.625, 0.2185], ["Si", 0.0, 0.25, 0.1748], ["Si", 0.25, 0.0, 0.1748], ["Si", 0.0, 0.75, 0.1748], ["Si", 0.25, 0.5, 0.1748], ["Si", 0.5, 0.25, 0.1748], ["Si", 0.75, 0.0, 0.1748], ["Si", 0.5, 0.75, 0.1748], ["Si", 0.75, 0.5, 0.1748], ["Si", 0.125, 0.125, 0.1311], ["Si", 0.375, 0.375, 0.1311], ["Si", 0.125, 0.625, 0.1311], ["Si", 0.375, 0.875, 0.1311], ["Si", 0.625, 0.125, 0.1311], ["Si", 0.875, 0.375, 0.1311], ["Si", 0.625, 0.625, 0.1311], ["Si", 0.875, 0.875, 0.1311], ["Si", 0.9995, 0.0004, 0.0864], ["Si", 0.25, 0.2503, 0.0865], ["Si", 0.9979, 0.5032, 0.0876], ["Si", 0.2515, 0.7485, 0.0887], ["Si", 0.4958, 0.0021, 0.0885], ["Si", 0.7522, 0.2463, 0.088], ["Si", 0.4986, 0.5009, 0.0868], ["Si", 0.7484, 0.7507, 0.0864], ["Si", 0.1242, 0.3793, 0.0443], ["Si", 0.373, 0.123, 0.0427], ["Si", 0.131, 0.8752, 0.0456], ["Si", 0.372, 0.626, 0.043], ["Si", 0.6219, 0.3679, 0.0461], ["Si", 0.8717, 0.1212, 0.0412], ["Si", 0.6119, 0.8715, 0.0451], ["Si", 0.8748, 0.6277, 0.0419], ["Si", 0.9787, 0.2782, 0.0019], ["Si", 0.264, 0.9822, 0.9989], ["Si", 0.0289, 0.7372, 0.0011], ["Si", 0.2292, 0.5203, 0.9996], ["Si", 0.5208, 0.2262, 0.0006], ["Si", 0.7148, 0.0095, 0.0018], ["Si", 0.4687, 0.7728, 0.9982], ["Si", 0.7609, 0.4746, 0.004], ["O", 0.696, 0.4181, 0.8661], ["O", 0.7627, 0.9349, 0.9605], ["Al", 0.7097, 0.9023, 0.8642], ["O", 0.9315, 0.5829, 0.9069], ["Al", 0.2593, 0.6013, 0.5941], ["Al", 0.3182, 0.8247, 0.6604], ["O", 0.131, 0.6125, 0.8205], ["O", 0.9824, 0.8036, 0.9579], ["O", 0.0766, 0.1254, 0.6579], ["O", 0.5992, 0.257, 0.7241], ["Al", 0.255, 0.2584, 0.7341], ["La", 0.7844, 0.7099, 0.9344], ["O", 0.8621, 0.1037, 0.606], ["Al", 0.4739, 0.8399, 0.7553], ["La", 0.9029, 0.3755, 0.8994], ["O", 0.5831, 0.7244, 0.7524], ["Al", 0.3424, 0.3414, 0.6359], ["La", 0.3098, 0.4614, 0.8204], ["O", 0.1225, 0.3887, 0.8752], ["Al", 0.8598, 0.9681, 0.723], ["O", 0.3653, 0.8024, 0.7162], ["La", 0.5023, 0.3808, 0.5535], ["La", 0.4908, 0.7249, 0.5028], ["O", 0.3104, 0.5769, 0.7578], ["La", 0.8094, 0.2785, 0.7139], ["La", 0.3505, 0.0646, 0.801], ["O", 0.1312, 0.327, 0.7595], ["O", 0.7122, 0.9721, 0.5349], ["O", 0.562, 0.7859, 0.5668], ["Al", 0.0286, 0.082, 0.6075], ["Al", 0.5217, 0.6608, 0.6005], ["O", 0.6605, 0.7552, 0.8791], ["O", 0.5301, 0.9926, 0.7459], ["O", 0.2404, 0.4624, 0.6247], ["O", 0.9648, 0.6771, 0.6259], ["O", 0.8865, 0.3716, 0.4468], ["O", 0.2481, 0.0946, 0.7308], ["La", 0.8486, 0.6682, 0.6927], ["Al", 0.6504, 0.0402, 0.7814], ["O", 0.0086, 0.016, 0.7392], ["O", 0.3365, 0.2897, 0.6873], ["O", 0.2798, 0.4694, 0.9541], ["Al", 0.7179, 0.7547, 0.782], ["O", 0.7409, 0.8677, 0.6124], ["La", 0.162, 0.9519, 0.5282], ["O", 0.7268, 0.3144, 0.6352], ["O", 0.3529, 0.9734, 0.5497], ["O", 0.8164, 0.3694, 0.7832], ["O", 0.3745, 0.6093, 0.8752], ["O", 0.1934, 0.0477, 0.9602], ["O", 0.5776, 0.1645, 0.8083], ["O", 0.7759, 0.6127, 0.7978], ["O", 0.6975, 0.5179, 0.9596], ["O", 0.7109, 0.729, 0.4851], ["O", 0.3756, 0.371, 0.4511], ["La", 0.0166, 0.4608, 0.6228], ["La", 0.4949, 0.494, 0.9189], ["Al", 0.67, 0.1091, 0.5098], ["O", 0.146, 0.5659, 0.5561], ["La", 0.1377, 0.6272, 0.8965], ["O", 0.7502, 0.0502, 0.6856], ["La", 0.4691, 0.575, 0.7137], ["O", 0.6777, 0.898, 0.8084], ["Al", 0.7083, 0.4682, 0.8115], ["O", 0.8693, 0.3775, 0.988], ["O", 0.6235, 0.1218, 0.9853], ["O", 0.1539, 0.9533, 0.8156], ["O", 0.7965, 0.0804, 0.7647], ["O", 0.3574, 0.9782, 0.6431], ["O", 0.5539, 0.0517, 0.6051], ["Al", 0.0619, 0.8121, 0.6384], ["O", 0.3826, 0.8824, 0.4528], ["O", 0.0237, 0.7677, 0.5172], ["La", 0.8468, 0.7817, 0.5513], ["O", 0.4876, 0.4134, 0.6309], ["O", 0.2151, 0.8276, 0.8937], ["O", 0.5893, 0.994, 0.8821], ["O", 0.4754, 0.2822, 0.9552], ["Al", 0.3909, 0.0584, 0.5945], ["O", 0.4085, 0.3361, 0.8742], ["La", 0.9493, 0.0317, 0.9346], ["O", 0.5264, 0.5158, 0.4869], ["La", 0.4378, 0.8231, 0.8851], ["O", 0.0814, 0.0905, 0.8802], ["O", 0.5182, 0.7137, 0.9539], ["O", 0.8138, 0.181, 0.8987], ["La", 0.5099, 0.1088, 0.6808], ["O", 0.1599, 0.8764, 0.6809], ["O", 0.2102, 0.225, 0.482], ["Al", 0.536, 0.2922, 0.7743], ["O", 0.3744, 0.2756, 0.7737], ["O", 0.3706, 0.2243, 0.5968], ["O", 0.0297, 0.2443, 0.9546], ["O", 0.9306, 0.4453, 0.688], ["O", 0.8141, 0.8257, 0.7442], ["O", 0.5425, 0.0682, 0.4773], ["La", 0.6023, 0.1986, 0.8885], ["O", 0.8653, 0.8844, 0.4499], ["Al", 0.8163, 0.9804, 0.6409], ["La", 0.0156, 0.2598, 0.5097], ["La", 0.0039, 0.4898, 0.7748], ["O", 0.9213, 0.8908, 0.6705], ["O", 0.4038, 0.5982, 0.5657], ["O", 0.7754, 0.1877, 0.4772], ["La", 0.2397, 0.2483, 0.9152], ["O", 0.5596, 0.4453, 0.7879], ["O", 0.8674, 0.9316, 0.869], ["O", 0.3697, 0.8807, 0.9825], ["O", 0.6627, 0.2312, 0.55], ["Al", 0.6443, 0.4515, 0.6387], ["O", 0.0178, 0.0505, 0.4796], ["O", 0.4467, 0.706, 0.6466], ["O", 0.1275, 0.6284, 0.9856], ["O", 0.0453, 0.5234, 0.4771], ["O", 0.0976, 0.1376, 0.5614], ["O", 0.0349, 0.9197, 0.5947], ["Al", 0.1896, 0.9708, 0.872], ["O", 0.2461, 0.7144, 0.4831], ["O", 0.216, 0.7376, 0.6219], ["O", 0.6423, 0.5502, 0.5925], ["O", 0.9104, 0.334, 0.5714], ["O", 0.3285, 0.0547, 0.8739], ["O", 0.3962, 0.8532, 0.8042], ["Al", 0.7859, 0.2433, 0.5895], ["La", 0.9657, 0.0579, 0.816], ["Al", 0.6243, 0.9303, 0.5802], ["O", 0.6735, 0.5306, 0.6853], ["Al", 0.1262, 0.029, 0.7], ["O", 0.0247, 0.6589, 0.7332], ["La", 0.1858, 0.7598, 0.7669], ["Al", 0.1144, 0.6385, 0.5082]]}, "definitions": "The barrier for holes is the channel's valence edge less the insulator's, and that for electrons is the insulator's conduction edge less the channel's. By our own rule, the glass's valence edge passes over one filled level for every 20 anions, which in oxides usually puts it 0.2 to 0.7 eV under the highest, and with nitrogen can put it further. Its conduction edge passes over up to as many empty levels that are spread over fewer than ten atoms.", "run_times": ["r²SCAN and HSE06 on the channel's crystal in our DFT code (8 atoms): 26 s on 16 vCPUs (Intel Xeon).", "melt, quench and vibrations of the glass with PET-MAD, 6 runs (105 atoms): 854 to 948 s each on 4 vCPUs (Intel Xeon).", "r²SCAN relaxation of the glass in our DFT code, 6 runs (105 atoms): 147 to 746 s each on 16 vCPUs (AMD EPYC, Intel Xeon).", "levels of the glass in our DFT code, once with HSE06 and twice with dielectric-dependent PBE0, 6 runs (105 atoms): 318 to 396 s each on 16 vCPUs (AMD EPYC, Intel Xeon).", "melt and quench of the insulator on the channel with PET-MAD, 10 runs (219 atoms): 588 to 718 s each on 16 vCPUs (Intel Xeon).", "r²SCAN relaxation of the stack in our DFT code, 10 runs (219 atoms): 97 to 202 s each on 16 vCPUs (AMD EPYC, Intel Xeon)."]}